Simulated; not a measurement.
{"formula": "Ba2Sr3Al5Sn", "space_group": "P-6m2", "property": "electric field gradients and quadrupole couplings", "method": {"name": "r²SCAN", "program": "dft", "known_error": "In our tests on 74 crystals, 83 quadrupole couplings of various elements lay typically 10% from the measured ones, and within 25% four times in five, though small ones can be far off."}, "notes": ["The gradients are for atoms at rest. Vzz is the tensor's principal value of largest size. A coupling is the size of eQVzz/h, for the isotope's tabulated quadrupole moment Q (Stone, IAEA, INDC(NDS)-0833, 2021). A site's number counts its element's sites in the structure's order.", "Spin–orbit coupling is left out, which can move the gradients at and beside Sn. In our tests it moved some heavy elements' by next to nothing, and Bi's in Bi₂Se₃ by over half."], "caution": "Some of these results are doubtful; see the notes after them.", "structure": {"cell": {"a": 5.935, "c": 10.969}, "sites": [["Ba", "2g", 0, 0, 0.3258], ["Sr", "1c", "1/3", "2/3", 0], ["Sr", "2i", "2/3", "1/3", 0.1959], ["Al", "2h", "1/3", "2/3", 0.3137], ["Al", "3k", 0.5078, 0.4922, 0.5], ["Sn", "1a", 0, 0, 0]], "relaxed_in": "r²SCAN", "starting_structure": "a calculated one from the Open Quantum Materials Database"}, "values": {"sites": {"Ba": {"Vzz_1e21_V_per_m2": 0.08, "asymmetry": 0.0, "isotope": "137Ba", "quadrupole_coupling_size_MHz": 0.443, "highest_NQR_line_MHz": 0.221}, "Sr1": {"Vzz_1e21_V_per_m2": -2.72, "asymmetry": 0.0, "isotope": "87Sr", "quadrupole_coupling_size_MHz": 20.1, "highest_NQR_line_MHz": 3.34}, "Sr2": {"Vzz_1e21_V_per_m2": -1.33, "asymmetry": 0.0, "isotope": "87Sr", "quadrupole_coupling_size_MHz": 9.78, "highest_NQR_line_MHz": 1.63}, "Al1": {"Vzz_1e21_V_per_m2": -0.99, "asymmetry": 0.0, "Vzz_axis": "along c", "isotope": "27Al", "quadrupole_coupling_size_MHz": 3.5, "highest_NQR_line_MHz": 1.05}, "Al2": {"Vzz_1e21_V_per_m2": 0.87, "asymmetry": 0.89, "Vzz_axis": "at right angles to c", "isotope": "27Al", "quadrupole_coupling_size_MHz": 3.08, "highest_NQR_line_MHz": 0.829}, "Sn": {"Vzz_1e21_V_per_m2": -2.33, "asymmetry": 0.0}}}, "ground_state": {"method": "r²SCAN", "program": "dft", "energy_above_hull_meV_per_atom": 35, "magnetic_order": "none"}, "notes_on_the_results": {"notes": ["By Löwdin's projections, Al1's p orbital along the axis of Vzz holds 0.82 electrons, and the two across it 0.72 each on average; Al2's p orbital along the axis of Vzz holds 0.65 electrons, and the two across it 0.76 each on average. These counts move charge from anions to cations, so they compare only between sites with like neighbours, and to about 0.03 electron. In our tests an imbalance of under 0.2 electron followed the gradient poorly.", "At Ba, Sr1, Sr2 and Sn, a coarser mesh of k-points may change the gradient by up to a quarter, or by 0.04 × 10²¹ V/m² where it is small.", "Where the asymmetry is near 1, Vzz's sign and axis say little.", "The remaining notes are on the crystal's structure and ground state.", "The crystal lies 35 meV per atom above another structure of this formula, one from OQMD in space group P-6m2 too but with its atoms arranged differently."]}, "run_times": {"this_property": ["r²SCAN single point with electric field gradients (11 atoms, 726 k-points): 10 s on 16 vCPUs (AMD EPYC).", "r²SCAN single point with electric field gradients (11 atoms, 405 k-points): 42 s on 4 vCPUs (Intel Xeon).", "r²SCAN single point (11 atoms, 405 k-points): 47 s on 4 vCPUs (Intel Xeon).", "Together these used 8.6 vCPU-minutes."]}}